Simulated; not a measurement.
{"material": "amorphous SiO₂/largely crystalline HfO₂ with an oxide layer of Ti, at 3.6×10¹⁴ cations/cm²", "family": "thinner and thicker dipole layers between amorphous silica and largely crystalline hafnia", "design": {"dopant": "Ti", "codopant": null, "share": 50, "cations": 4}, "added_cations_1e14_per_cm2": {"Ti": 3.63}, "method": "Learned potentials made this structure. NEP89 quenched the two films, and PET-MAD relaxed them, and then, with every mass set to 25 u, melted the middle of the stack at 5000 K, held it at 3200 K for 4.5 ps, cooled it to 1400 K in 9 ps and then to 100 K, and relaxed it. r²SCAN at 500 eV (PAW, Γ point, dipole correction) then relaxed it for up to 12 steps, towards 0.12 eV/Å. Atoms tagged 0 stayed where the potentials put them, and those tagged 2 moved as one body. The undoped stacks' and crystalline oxides' values were calculated beforehand in the DFT code, with the same PAW files. A threshold shift is the vacuum step of a blank, which is the same stack with a layer of HfO₂, less this stack's. The blank's layer has as many cations as this one. What HSE06 adds to the blank is taken from a blank with eight. No cell was tested for whether bonds still join the silica to the hafnia.", "check_against_measurements": "At this dose the method failed its check. With La, Al and Y, mean shifts from the blank were 0.165 V off, where predicting no shift gives 0.166, though the three came out in the measured order. From the stack with no layer, which wasn't the check's zero, they were 0.05 V off. The measured values were interpolated or scaled from other doses, and the other elements and quantities are unchecked at this one. Measured with Ti alone, in other stacks: about +0.25 V for 1 nm of its oxide (Maeng et al., Applied Physics Letters 96, 082905, 2010).", "limits": "There is no silicon channel, gate metal or fixed charge, and the layer was put at the interface by hand. The potentials have no explicit long-range electrostatics. PET-MAD's energies favour large dipoles more than r²SCAN's do, so it probably exaggerates differences between layers. The slab's free faces can set its gap. The melt's height is fixed by an assumed volume for each oxide, which the added thickness mostly repeats.", "note": "This is one small glass. Its step scatters from glass to glass by 0.6 to 1.2 V, depending on the layer, so only the mean of many is a prediction. A state's shares are as the DFT code divides it among the atoms, and another division would give other shares.", "zero_of_the_shifts": "The blank only adds HfO₂ to HfO₂, which should shift nothing, yet its vacuum step lies 0.21 ± 0.05 V from that of the stack with no layer, for an unknown cause. So the zero of these shifts is unsure by about that much, and those from the blank were mostly more negative than the measured ones. This layer's mean shift is negative from the blank and positive from the stack with no layer, so the calculation doesn't show which way it moves a threshold.", "threshold_shift_of_all_cells_V": {"mean": -0.083, "standard_error": 0.065, "cells": 126, "mean_from_the_stack_with_no_layer": 0.122}, "r2SCAN": {"vacuum_step_hafnia_less_silica_eV": -2.077, "slab_gap_eV": 3.072, "highest_filled_state_shares": {"O": 0.94, "Si": 0.01, "Hf": 0.04, "Ti": 0.01}, "lowest_empty_state_shares": {"O": 0.18, "Si": 0.0, "Hf": 0.03, "Ti": 0.79}, "threshold_shift_V": -0.398, "largest_force_left_eV_per_angstrom": 0.072, "dopants": {"Ti": {"effective_coordination_number": 4.23, "oxygen_bond_angstrom": 1.86, "share_of_its_oxygens_on_Si": 0.25, "share_of_its_oxygens_on_Hf": 0.69}}, "Si_O_Si_bridges": 44, "oxygens_on_one_Si": 8, "O_O_bonds": 0}, "structure_from_the_learned_potentials": {"cell_angstrom": [10.5, 10.5, 28.0], "elements": "O O O O O O Si Si Si O O O Si O Si Si Si Si O O O O O Si O O O Si O O Si O O O Si O O O Si O O Si O O O O O Si Si O Si O O O O O Si O O Si O Si O Si Si Si O O Si O O O O Hf Hf O Hf Hf O O Hf O O O Hf O O O O O O O Hf O Hf O O O O O Hf Hf O O O Hf Hf Hf O Hf O Hf O O O Hf O Hf O O O O O Hf O O O O O Hf O O Hf O Hf O O O Hf O O Hf Hf O Ti O O O O Ti Ti O O O O Ti", "tags": "110011000000110100011000011101011011011011000001000010111000010101010111122221121222212121222121212221222112111121121212212111122212111111112212111111111111", "positions_angstrom": [[0.674, 5.524, 12.168], [3.061, 5.808, 10.982], [2.245, 6.961, 6.086], [9.739, 0.756, 5.299], [0.493, 1.278, 11.141], [7.174, 2.055, 11.813], [4.377, 3.445, 6.867], [8.325, 4.834, 6.647], [2.793, 5.748, 7.014], [3.972, 4.904, 6.235], [1.731, 2.239, 8.937], [9.006, 8.667, 5.627], [3.958, 0.275, 13.992], [4.445, 9.999, 12.633], [6.05, 4.673, 8.875], [7.443, 0.476, 11.58], [5.438, 9.182, 6.703], [8.047, 7.608, 6.424], [8.058, 1.578, 7.07], [2.46, 2.772, 11.516], [4.057, 8.101, 10.568], [2.16, 9.079, 7.836], [0.265, 2.458, 6.876], [9.608, 6.411, 8.658], [4.755, 3.789, 8.427], [6.948, 3.975, 10.045], [2.314, 7.098, 13.322], [10.262, 10.362, 11.013], [3.973, 8.956, 6.028], [8.926, 4.069, 11.869], [6.451, 1.424, 6.948], [6.32, 10.289, 10.653], [2.841, 4.503, 13.342], [10.213, 9.863, 7.506], [10.106, 4.882, 11.15], [0.373, 3.816, 10.232], [1.187, 9.284, 5.429], [5.452, 6.011, 9.607], [2.495, 2.915, 13.139], [9.506, 5.06, 7.76], [9.464, 6.051, 10.217], [2.282, 5.748, 12.43], [5.422, 9.258, 8.346], [1.712, 4.614, 7.486], [3.032, 2.526, 6.753], [6.487, 8.022, 6.297], [5.645, 2.652, 6.235], [3.957, 6.628, 9.864], [9.346, 2.083, 6.21], [3.34, 6.514, 8.327], [2.411, 8.58, 6.3], [6.914, 4.845, 7.494], [7.52, 9.423, 16.907], [8.411, 7.38, 8.033], [0.471, 9.472, 9.911], [8.752, 0.241, 10.648], [1.281, 2.501, 10.455], [0.404, 7.352, 8.43], [8.251, 6.157, 5.71], [1.647, 2.975, 7.508], [6.047, 0.08, 6.144], [3.643, 9.534, 11.268], [5.942, 1.275, 8.48], [7.366, 3.65, 11.593], [10.173, 9.781, 5.885], [5.386, 0.022, 9.365], [8.738, 3.546, 5.726], [3.912, 0.124, 10.063], [0.667, 8.96, 8.45], [6.627, 4.509, 12.735], [2.138, 9.504, 11.824], [3.573, 1.852, 13.712], [3.738, 6.625, 16.972], [2.06, 4.42, 21.169], [9.057, 4.414, 21.175], [0.308, 0.279, 20.877], [0.313, 7.004, 22.27], [7.353, 8.022, 18.517], [5.614, 9.374, 18.918], [7.311, 5.529, 20.89], [0.357, 2.807, 18.595], [7.311, 0.28, 20.884], [5.562, 5.86, 22.701], [0.292, 3.0, 20.686], [3.809, 1.751, 22.27], [9.102, 6.91, 18.723], [2.058, 0.611, 22.687], [3.729, 4.158, 17.052], [5.557, 3.048, 22.654], [2.092, 9.393, 19.046], [2.068, 8.304, 22.633], [3.827, 8.253, 20.681], [0.304, 1.752, 22.269], [0.194, 3.916, 16.802], [3.818, 7.006, 22.269], [10.152, 8.611, 14.652], [9.064, 8.301, 22.647], [0.263, 9.743, 17.233], [2.064, 5.864, 22.693], [2.051, 3.05, 22.636], [5.563, 9.666, 21.165], [0.272, 8.074, 18.527], [9.06, 0.606, 22.695], [3.812, 0.28, 20.875], [5.568, 8.302, 22.645], [7.461, 2.881, 18.587], [5.589, 10.43, 16.975], [5.563, 4.415, 21.177], [0.38, 6.58, 16.956], [3.705, 2.89, 18.569], [1.986, 4.204, 18.977], [5.566, 5.439, 17.102], [5.554, 0.605, 22.692], [7.307, 4.18, 17.145], [9.344, 1.231, 15.825], [7.307, 1.752, 22.277], [4.119, 1.245, 17.571], [9.059, 9.665, 21.168], [5.151, 0.198, 15.072], [9.066, 5.858, 22.698], [3.817, 3.001, 20.688], [1.975, 1.613, 18.872], [3.815, 5.528, 20.885], [2.253, 0.12, 17.425], [9.269, 1.589, 18.504], [5.581, 6.795, 18.721], [5.549, 3.816, 18.987], [9.05, 3.049, 22.652], [7.305, 2.999, 20.692], [2.061, 9.67, 21.161], [9.004, 9.428, 19.015], [0.309, 5.526, 20.884], [3.875, 7.964, 18.568], [3.771, 9.292, 17.055], [2.102, 5.558, 17.375], [9.166, 4.16, 18.977], [1.388, 1.681, 16.415], [8.715, 5.128, 15.093], [1.394, 8.821, 13.55], [2.053, 6.902, 18.851], [0.307, 8.251, 20.684], [7.315, 7.006, 22.276], [9.003, 5.491, 17.095], [7.317, 8.25, 20.686], [7.273, 5.603, 14.1], [7.84, 7.284, 13.436], [10.175, 9.375, 12.33], [5.829, 5.61, 15.151], [2.576, 10.059, 14.598], [8.982, 0.107, 17.311], [8.751, 8.807, 13.548], [1.032, 2.655, 13.859], [7.346, 6.697, 16.969], [7.675, 10.214, 12.995], [6.904, 1.294, 17.61], [0.163, 2.466, 15.462]]}, "structure_after_r2SCAN": {"cell_angstrom": [10.5, 10.5, 28.0], "elements": "O O O O O O Si Si Si O O O Si O Si Si Si Si O O O O O Si O O O Si O O Si O O O Si O O O Si O O Si O O O O O Si Si O Si O O O O O Si O O Si O Si O Si Si Si O O Si O O O O Hf Hf O Hf Hf O O Hf O O O Hf O O O O O O O Hf O Hf O O O O O Hf Hf O O O Hf Hf Hf O Hf O Hf O O O Hf O Hf O O O O O Hf O O O O O Hf O O Hf O Hf O O O Hf O O Hf Hf O Ti O O O O Ti Ti O O O O Ti", "tags": "110011000000110100011000011101011011011011000001000010111000010101010111122221121222212121222121212221222112111121121212212111122212111111112212111111111111", "positions_angstrom": [[0.687, 5.512, 12.193], [3.03, 5.878, 10.975], [2.245, 6.961, 6.086], [9.739, 0.756, 5.299], [0.683, 1.28, 11.19], [7.112, 2.116, 11.801], [4.377, 3.445, 6.867], [8.325, 4.834, 6.647], [2.793, 5.748, 7.014], [3.972, 4.904, 6.235], [1.731, 2.239, 8.937], [9.006, 8.667, 5.627], [4.061, 0.342, 13.871], [4.473, 9.982, 12.558], [6.05, 4.673, 8.875], [7.481, 0.562, 11.55], [5.438, 9.182, 6.703], [8.047, 7.608, 6.424], [8.058, 1.578, 7.07], [2.605, 2.898, 11.401], [4.105, 8.11, 10.519], [2.16, 9.079, 7.836], [0.265, 2.458, 6.876], [9.608, 6.411, 8.658], [4.755, 3.789, 8.427], [7.021, 3.958, 9.958], [2.289, 7.144, 13.345], [10.32, 10.445, 11.014], [3.973, 8.956, 6.028], [8.927, 4.079, 11.874], [6.451, 1.424, 6.948], [6.412, 10.301, 10.615], [2.924, 4.576, 13.321], [10.213, 9.863, 7.506], [10.122, 4.884, 11.16], [0.382, 3.805, 10.257], [1.187, 9.284, 5.429], [5.451, 5.988, 9.634], [2.654, 2.994, 13.017], [9.506, 5.06, 7.76], [9.491, 6.052, 10.222], [2.284, 5.804, 12.428], [5.422, 9.258, 8.346], [1.712, 4.614, 7.486], [3.032, 2.526, 6.753], [6.487, 8.022, 6.297], [5.645, 2.652, 6.235], [3.964, 6.632, 9.849], [9.346, 2.083, 6.21], [3.34, 6.514, 8.327], [2.411, 8.58, 6.3], [6.914, 4.845, 7.494], [7.754, 9.442, 16.548], [8.411, 7.38, 8.033], [0.428, 9.492, 9.904], [8.841, 0.451, 10.669], [1.356, 2.537, 10.452], [0.404, 7.352, 8.43], [8.251, 6.157, 5.71], [1.647, 2.975, 7.508], [6.047, 0.08, 6.144], [3.658, 9.518, 11.212], [5.942, 1.275, 8.48], [7.371, 3.686, 11.518], [10.173, 9.781, 5.885], [5.422, 0.021, 9.362], [8.738, 3.546, 5.726], [3.949, 0.139, 10.052], [0.667, 8.96, 8.45], [6.595, 4.64, 12.541], [2.161, 9.468, 11.779], [3.719, 1.921, 13.577], [4.007, 6.689, 16.665], [2.329, 4.449, 20.833], [9.326, 4.443, 20.839], [0.577, 0.308, 20.541], [0.582, 7.032, 21.934], [7.601, 8.057, 18.191], [5.878, 9.421, 18.604], [7.58, 5.558, 20.554], [0.642, 2.834, 18.239], [7.58, 0.309, 20.548], [5.831, 5.889, 22.365], [0.561, 3.029, 20.35], [4.078, 1.78, 21.934], [9.363, 6.964, 18.376], [2.327, 0.64, 22.351], [3.983, 4.209, 16.729], [5.826, 3.077, 22.318], [2.37, 9.423, 18.711], [2.337, 8.332, 22.297], [4.096, 8.282, 20.346], [0.573, 1.781, 21.933], [0.287, 3.974, 16.458], [4.087, 7.034, 21.933], [10.209, 8.628, 14.614], [9.332, 8.33, 22.311], [0.529, 9.805, 16.952], [2.333, 5.893, 22.357], [2.32, 3.079, 22.3], [5.832, 9.694, 20.829], [0.539, 8.113, 18.187], [9.328, 0.634, 22.359], [4.081, 0.309, 20.539], [5.837, 8.331, 22.309], [7.747, 2.934, 18.261], [5.843, 10.481, 16.697], [5.832, 4.444, 20.842], [0.652, 6.634, 16.62], [3.955, 2.941, 18.244], [2.23, 4.25, 18.615], [5.812, 5.472, 16.842], [5.823, 0.634, 22.357], [7.566, 4.208, 16.806], [9.533, 1.19, 15.469], [7.576, 1.78, 21.941], [4.379, 1.311, 17.252], [9.328, 9.694, 20.832], [5.337, 0.286, 14.836], [9.335, 5.887, 22.363], [4.086, 3.03, 20.352], [2.268, 1.645, 18.612], [4.084, 5.556, 20.549], [2.496, 0.185, 17.112], [9.537, 1.643, 18.172], [5.834, 6.836, 18.441], [5.814, 3.866, 18.651], [9.319, 3.078, 22.317], [7.574, 3.027, 20.356], [2.33, 9.698, 20.826], [9.238, 9.475, 18.676], [0.578, 5.555, 20.548], [4.125, 8.015, 18.248], [4.037, 9.347, 16.758], [2.377, 5.629, 17.028], [9.422, 4.199, 18.662], [1.481, 1.824, 16.315], [8.876, 5.247, 14.762], [1.43, 8.9, 13.542], [2.309, 6.938, 18.526], [0.576, 8.28, 20.348], [7.584, 7.034, 21.94], [9.247, 5.55, 16.745], [7.586, 8.279, 20.351], [7.395, 5.72, 13.831], [7.912, 7.428, 13.208], [10.221, 9.501, 12.358], [5.987, 5.718, 14.904], [2.667, 10.194, 14.566], [9.183, 0.149, 17.019], [8.778, 8.924, 13.55], [1.178, 2.661, 13.664], [7.57, 6.743, 16.667], [7.726, 10.327, 12.972], [7.224, 1.295, 17.322], [0.268, 2.503, 15.214]]}, "run_times": ["melt and quench of 2 cells with the learned potential PET-MAD, 64 runs (156 atoms): 2,020 to 5,730 s each on 4 vCPUs (AMD EPYC, Intel Xeon).", "r²SCAN relaxation, 128 runs (156 atoms): 102 to 724 s each on 16 vCPUs (AMD EPYC, Intel Xeon).", "HSE06 single point, 4 runs (156 atoms): 364 to 575 s each on 16 vCPUs (AMD EPYC)."]}